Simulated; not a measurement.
{"step": "Co(EtCp)* → Co* + (EtCp)*", "abbreviations": {"EtCp": "ethylcyclopentadienyl, C7H9"}, "face": "CoSi₂(110)", "about": "Part of a network of reactions for the thermal atomic layer deposition of CoSi2 on itself. The slab was cut from the crystal at rev-vdW-DF2's lattice (a = 5.349 Å), and is 7.6 Å thick, with its lowest 60% of atoms held and Co and Si outermost. In rev-vdW-DF2 its surface energy is 16% above that of the lowest face that was tried, (111), at chemical potentials midway between those of the film's equilibria with its two neighbouring solids. In rev-vdW-DF2's tests of this slab with Cl, CO and an adatom, a finer k-mesh than the energies' moved an energy of adsorption by up to 0.03 eV (1.8%), a wider cell (where the site was the same) by 0.02 eV (1.3%), and more held layers by 0.03 eV (1.8%), where the percentages are of those energies' mean size.", "method": "Plane-wave PAW DFT in our DFT code. rev-vdW-DF2 made the structures and vibrations, from starts that learned potentials proposed, and r²SCAN+rVV10, optB88-vdW and RPBE are single points on those structures. optB88-vdW is close kin to rev-vdW-DF2, so their agreement shows little, and RPBE has no dispersion, so it binds large fragments too weakly. A star marks what is adsorbed. Each fragment is alone in its cell on a clean face, where a film that grows is crowded and rough. Energies are electronic, with no zero-point energy unless they say so. The slab is Co30Si60, with its lowest 54 atoms held, in a cell of 1.21 nm² by 25 Å, with a dipole correction. Its k-mesh is 2×2 shifted for structures and 3×3 shifted for energies, which are extrapolated from a Gaussian smearing of 0.2 eV. Each energy had a search for lower electronic states. rev-vdW-DF2's also tested for a magnet, and the other methods have spin only where it found one. Wavenumbers are with the slab held still, so by the reduced mass the stretch of a bond to one of its atoms is too low, by up to about half where that atom is much the lighter. Reactants and products are each at their lowest found, and apart, from runs that aren't among those timed here. Atoms count as bonded within 1.22 times the sum of their covalent radii plus 0.1 Å, and hollows of different stacking aren't told apart.", "search": "The learned potential PET-MAD began 32 scans, and refined the lowest, which it also tried at 24 other places. Another learned potential climbed from 32 copies of the lowest tops. DFT tried 4 of the lowest paths, and a lower one may exist. Moves between sites and conformers are taken to be faster than the step. One calculator jumped between all these structures, which is the likely cause of any warning on its trajectory's energy.", "known_errors": ["Against 15 barriers of small molecules on Ru, Rh, Ir and NiAl, derived from measurements (three are those of functionals that match molecular beams, one of them RPBE), the mean absolute error was 0.41 eV (46% of the mean size) in rev-vdW-DF2, 0.50 (55%) in r²SCAN+rVV10, 0.35 (39%) in optB88-vdW and 0.16 (18%) in RPBE. On average rev-vdW-DF2 put the 7 from the gas 0.56 eV (77%) too low, the 5 splittings on the surface 0.29 eV (31%) too low and the 3 recombinations 0.28 eV (22%) too high. In rev-vdW-DF2, 29 differences between them of over 0.2 eV (0.87 on average) were 58% off, and 86% had the right sign. So rev-vdW-DF2 missed our pass mark (0.2 eV and 25%, with differences under 50% off and 85% right in sign). RPBE met it. Trends between faces are barely tested. No measured case had a halogen, a precursor or a large ligand, or was on Mo or a silicide.", "In all 26 whole reactions that were checked against tabulated enthalpies (of metal halides, carbonyls and RuO₄), all four methods put the way from the gaseous precursor to the film too far uphill, by a mean 1.6 to 1.9 eV a molecule (47% to 57% of the mean size). Their spread doesn't show this error, and how it's shared among the steps is unknown.", "A random 162 steps were searched again on PET-MAD alone, about three times as hard and from another seed. In rev-vdW-DF2 its top was over 0.1 eV lower (about 14% of a typical barrier) in 24, and that much higher in 11. Only 10 of the lower ones were converged saddles that lead to the products, and those were at most 0.5 eV lower.", "As a test of the program alone, VASP made r²SCAN+rVV10 single points on the same structures for 1099 steps of smaller fragments without spin. Its barriers differed from our DFT code's by a mean 0.004 eV (0.6% of their mean size), and by at most 0.03."], "outcome": "The top is a saddle that was converged on DFT's forces, with a negative curvature along its mode. DFT relaxations from its two sides gave the structures before and after it. Those could stop at 0.05 eV/Å, so either may be a shelf and no true minimum.", "top_above_the_reactants_eV": {"rev-vdW-DF2": 0.36, "r²SCAN+rVV10": 0.49, "optB88-vdW": 0.48, "RPBE": 0.59, "range": "0.23 eV, 48% of their mean size (0.13 eV without RPBE)"}, "reaction_energy_eV": {"rev-vdW-DF2": -0.3, "r²SCAN+rVV10": -0.31, "optB88-vdW": -0.13, "RPBE": -0.07, "range": "0.24 eV, 119% of their mean size (0.18 eV without RPBE)", "signs": "agree"}, "rates": {"about": "By transition-state theory, at kT/h over the highest in free energy of the top and the two sides, with no tunnelling, diffusion or count of equivalent paths. Where two fragments meet, a constant is per site, and is to be multiplied by both coverages. The adsorbate's atoms vibrate harmonically on a rigid slab, with imaginary modes and those under 50 cm⁻¹ raised to that, which understates the entropy of what is loosely bound.", "°C": [200, 300, 400], "forward": {"rev-vdW-DF2_zero_point_change_to_the_top_eV": -0.08, "rev-vdW-DF2_prefactor_over_the_top_at_300_°C_per_s": "6.6e+12", "log10_rate_constant_per_s": {"rev-vdW-DF2": [9.8, 10.4, 10.8], "r²SCAN+rVV10": [8.4, 9.2, 9.8], "optB88-vdW": [8.5, 9.3, 9.9], "RPBE": [7.3, 8.3, 9.1], "range": [2.5, 2.1, 1.7], "range_without_RPBE": [1.4, 1.2, 1.0]}}, "backward": {"rev-vdW-DF2_zero_point_change_to_the_top_eV": -0.01, "rev-vdW-DF2_prefactor_over_the_top_at_300_°C_per_s": "9.9e+12", "log10_rate_constant_per_s": {"rev-vdW-DF2": [6.0, 7.2, 8.1], "r²SCAN+rVV10": [4.5, 6.0, 7.1], "optB88-vdW": [6.5, 7.7, 8.5], "RPBE": [6.0, 7.2, 8.1], "range": [2.0, 1.7, 1.4], "range_without_RPBE": [2.0, 1.7, 1.4]}}}, "in_rev-vdW-DF2": {"apart": {"Co(EtCp)*": "Co to 2 Co and 2 Si", "Co*": "Co to 4 Co and 6 Si", "(EtCp)*": "C to 1 Co and 1 Si (×2); C to 1 Co"}, "along_the_path": {"before": {"eV_against_the_top_on_the_structures_mesh": -0.29, "parting_Co1–C14_Å": 2.12, "bonded": "Co to 4 Co and 6 Si; C to 1 Co (×2)"}, "top": {"eV_against_the_top_on_the_structures_mesh": 0.0, "parting_Co1–C14_Å": 2.79, "bonded": "Co to 4 Co and 6 Si; C to 1 Co"}, "after": {"eV_against_the_top_on_the_structures_mesh": -0.37, "parting_Co1–C14_Å": 3.87, "bonded": "Co to 4 Co and 6 Si; C to 1 Si; C to 1 Co"}}, "at_the_top": {"bonds_to_the_slab_Å": {"Co1–Si(s)": [2.34, 2.34, 2.37, 2.38, 2.41, 2.41], "Co1–Co(s)": [2.59, 2.59, 2.65, 2.67], "C12–Co(s)": [2.26]}, "own_bonds_Å": {"C2–C6": 1.53, "C6–C9": 1.5, "C9–C10": 1.4, "C10–C12": 1.44, "C12–C14": 1.44, "C9–C16": 1.43, "C14–C16": 1.43}, "bader_charge_e": -0.43, "bader_charges_e": {"Co1": -0.2, "C2": 0.03, "C6": 0.06, "C9": -0.02, "C10": -0.07, "C12": -0.13, "C14": -0.15, "C16": -0.14}, "work_function_eV": {"clean": 5.09, "with_it": 4.51}, "d_band_centre_of_the_bonded_atoms_when_clean_eV": -1.32, "largest_move_of_a_slab_atom_Å": 0.14, "wavenumbers_cm-1": "23i 40 71 79 106 131 181 184 191 212 216 236 299 412 536 573 609 696 747 762 791 815 827 892 971 1003 1009 1034 1047 1059 1172 1210 1242 1297 1318 1325 1360 1370 1412 1443 1450 1480 2896 2919 2936 2998 3012 3035 3105 3110 3126", "structure_Å": "Co1 0.00 0.00 -0.05; C2 -5.80 2.10 3.60; H3 -6.23 1.72 2.66; H4 -5.88 1.31 4.36; H5 -6.41 2.95 3.93; C6 -4.35 2.53 3.40; H7 -4.31 3.37 2.68; H8 -3.94 2.94 4.34; C9 -3.43 1.44 2.92; C10 -3.72 0.08 2.78; H11 -4.68 -0.40 3.00; C12 -2.55 -0.63 2.33; H13 -2.38 -1.69 2.51; C14 -1.49 0.35 2.27; H15 -0.42 0.12 2.28; C16 -2.06 1.63 2.55; H17 -1.50 2.56 2.65; Co(s) -0.66 1.77 -1.83; Co(s) 0.60 -1.74 -1.88; Si(s) 1.31 0.47 -1.94; Si(s) -1.35 -0.46 -1.91; Co(s) 2.50 0.88 -0.02; Co(s) -2.51 -0.91 0.10; Si(s) -1.98 1.36 0.07; Si(s) -0.64 -2.30 -0.02; Si(s) 0.71 2.30 0.00; Si(s) 1.94 -1.36 0.05"}}, "run_times": ["a search for a fragment's poses with the learned potential PET-MAD (107 atoms): 905 s on 16 vCPUs (AMD EPYC).", "a search for a step's saddles with the learned potential PET-MAD (107 atoms): 2,550 s on 16 vCPUs (AMD EPYC).", "rev-vdW-DF2 search for a saddle and its ends in our DFT code, with the learned potential PET-MAD choosing the steps, 2 runs (107 atoms): 902 to 3,085 s each on 16 vCPUs (Intel Xeon).", "rev-vdW-DF2 relaxation of a slab in our DFT code (90 atoms): 25 s on 16 vCPUs (AMD EPYC).", "rev-vdW-DF2 single point on a slab in our DFT code, with a search for lower electronic states, 3 runs (90 to 107 atoms): 59 to 470 s each on 16 vCPUs (AMD EPYC, Intel Xeon).", "r²SCAN+rVV10 single point on a slab in our DFT code, with a search for lower electronic states, 2 runs (90 to 107 atoms): 132 to 349 s each on 16 vCPUs (AMD EPYC, Intel Xeon).", "optB88-vdW single point on a slab in our DFT code, with a search for lower electronic states, 2 runs (90 to 107 atoms): 107 to 154 s each on 16 vCPUs (AMD EPYC, Intel Xeon).", "RPBE single point on a slab in our DFT code, with a search for lower electronic states, 2 runs (90 to 107 atoms): 38 to 94 s each on 16 vCPUs (AMD EPYC, Intel Xeon).", "searches for saddles and their ends with a learned potential, and not DFT (107 atoms): 29 s on one shared H100.", "rev-vdW-DF2 force constants of an adsorbate by finite differences in our DFT code, 3 runs (107 atoms): 444 to 660 s each on 16 vCPUs (AMD EPYC)."]}